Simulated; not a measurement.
{"formula": "SrTiV2O8", "space_group": "C2/m", "property": "relaxed structure and formation energy", "method": {"name": "r²SCAN", "program": "dft", "known_error": "On oxides and halides in our tests, it missed measured formation enthalpies by 0.07 eV per atom and volumes by 1% on average. Its competing phases and elements may have used any of our builds. Put on one zero, their energies agreed within 0.13 meV per atom in nine of ten, but about one magnetic run in fifty ended in another state."}, "notes": ["The hull is built from a list of measured and predicted phases of these elements, in the same method. Most of those were relaxed by a learned potential and then loosely by DFT, which in a few left the potential's cell as it was.", "In our tests the cohesive energies of 22 transition metals missed by 0.4 eV per atom on average, and a compound carries its elements' errors in proportion.", "A label such as O1 counts that element's sites, in the structure's order.", "Through its 6 O, Sr shares edges with 2 Ti, and corners with 6 V. Through its 6 O, Ti shares edges with 2 Sr, and corners with 6 V. Through its 4 O, V shares corners with 3 Sr and 3 Ti.", "In our tests on thirteen oxides of pentavalent V, the gap in r²SCAN was from 13% narrower than the measured one to 30% wider, and more often wider."], "caution": "Some of these results are doubtful; see the notes after them.", "values": {"formation_energy_eV_per_atom": -2.958, "energy_above_hull_meV_per_atom": 5, "cohesive_energy_eV_per_atom": 6.17, "band_gap_eV": 2.72, "gap_is_direct": false, "least_direct_gap_eV": 2.79, "density_g_per_cm3": 3.52, "volume_Å3_per_atom": 14.36, "magnetic_order": "none", "dimensions_of_bonding": 3, "is_polar": false, "nearest_neighbours_Å": {"V–O": 1.65, "Ti–O": 1.92, "Sr–O": 2.56}, "neighbours": {"Sr": "6 O (4 at 2.56 and 2 at 2.61 Å) [4 more O at 3.33 Å]", "Ti": "6 O (2 at 1.92 and 4 at 1.96 Å) [TiO₆ octahedron, angles 87 to 93°]", "V": "4 O (1 at 1.65, 1 at 1.69 and 2 at 1.75 Å) [VO₄ tetrahedron]", "O1": "1 V at 1.69 Å and 1 Ti at 1.92 Å (V–O–Ti 147°)", "O2": "1 V at 1.65 Å and 1 Sr at 2.61 Å", "O3": "1 V at 1.75 Å, 1 Ti at 1.96 Å (V–O–Ti 135°) and 1 Sr at 2.56 Å"}, "shortest_distances_of_other_pairs_Å": {"Ti–V": 3.43, "Sr–Ti": 3.59, "Sr–V": 3.62, "V–V": 3.94}, "lowest_mixture_of_other_formulas": [{"formula": "Sr2V2O7", "space_group": "P-1", "share_of_atoms": 0.458, "formation_energy_eV_per_atom": -3.033, "structure_is_from": "the Materials Project"}, {"formula": "TiV2O7", "space_group": "Pa-3", "share_of_atoms": 0.417, "formation_energy_eV_per_atom": -2.75, "structure_is_from": "the Materials Project"}, {"formula": "TiO2", "space_group": "I4_1/amd", "share_of_atoms": 0.125, "formation_energy_eV_per_atom": -3.326, "structure_is_from": "the Materials Project"}], "energy_above_that_mixture_meV_per_atom": -6}, "structure": {"cell": {"a": 8.569, "b": 5.608, "c": 7.175, "beta": 91.98}, "sites": [["Sr", "2a", 0, 0, 0], ["Ti", "2c", 0, 0, 0.5], ["V", "4i", 0.367, 0, 0.7182], ["O", "4i", 0.2213, 0, 0.5523], ["O", "4i", 0.2962, 0, 0.9287], ["O", "8j", 0.022, 0.2403, 0.3037]], "relaxed_in": "r²SCAN", "before_relaxation": {"source": "a calculated one, made by putting other elements into a structure from the Materials Project or the Crystallography Open Database and relaxing it with the learned potential PET-OMat", "space_group": "C2/m", "cell": {"a": 8.808, "b": 5.7, "c": 7.238, "beta": 90.91}, "sites": [["Sr", "2a", 0, 0, 0], ["Ti", "2c", 0, 0, 0.5], ["V", "4i", 0.3613, 0, 0.719], ["O", "4i", 0.2151, 0, 0.5565], ["O", "4i", 0.2903, 0, 0.933], ["O", "8j", 0.0289, 0.239, 0.3037]]}}, "notes_on_the_results": {"notes": ["A learned potential took the relaxation's first steps, and DFT finished it. Its relaxation looked for no distortion of lower symmetry, except any that an order of spins or orbitals brings. A separate calculation of its harmonic phonons, in the same method, gave an imaginary mode. That may mean that the crystal would distort at 0 K. These values are for the structure as given.", "The formation energy is relative to fcc Sr (ferromagnetic in r²SCAN, unlike the real metal; the moments lower that metal by about 8 meV per Sr atom), ω-Ti (lower in r²SCAN than its usual form), bcc V and O₂ molecules.", "The crystal lies 5 meV per atom above another structure of this formula, one built by analogy with a form of SrTiP₂O₈, in space group C2/c. That structure has a formation energy of −2.964 eV per atom and 14.2 Å³ per atom, and is listed with 24 atoms in its primitive cell. On its own mesh of k-points, that structure's gap is 2.8 eV in r²SCAN.", "The TiO₂ in the mixture lies 14 meV per atom below its usual form, which is in space group P4_2/mnm (COD 9001681).", "No moments survive from a start with parallel spins.", "The band gap is indirect, from the zone-boundary point k = (0, 0, 0.5) to Γ. The least direct gap lies at the zone-boundary point k = (0, 0, 0.5). Here k is in the reciprocal axes of the conventional cell."]}, "run_times": {"relaxation_and_ground_state": ["The learned potential PET-OMat, first guess at the structure, which DFT may not use (12 atoms): 9 s on 4 vCPUs (AMD EPYC).", "r²SCAN single point, 2 runs (12 atoms): 13 s (48 k-points, spin-polarised) and 17 s (240 k-points) on 4 vCPUs (AMD EPYC).", "r²SCAN relaxation (12 atoms, 48 k-points, 8 steps): 18 s on 4 vCPUs (AMD EPYC).", "r²SCAN single point with band energies (12 atoms, 64 k-points, bands at 113 k-points): 6 s on 16 vCPUs (AMD EPYC).", "r²SCAN single point with band energies, 2 runs (12 atoms, 64 k-points): 8 s (bands at 11 k-points) and 11 s (bands at 32 k-points) on 4 vCPUs (AMD EPYC).", "Together these used 6.7 vCPU-minutes."]}}